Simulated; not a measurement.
{"step": "NiCl2* + H* → NiCl* + HCl*", "covered_by": "H*, 9 in the cell, or 7.8 a nm²", "face": "NiSi₂(111)", "about": "Part of a network of reactions for the thermal atomic layer deposition of NiSi2 on itself. The slab was cut from the crystal at rev-vdW-DF2's lattice (a = 5.437 Å), and is 10.9 Å thick, with its lowest 50% of atoms held and Si outermost. In rev-vdW-DF2 it had the lowest surface energy of 18 endings of 9 low-index faces that aren't polar, each in its smallest cell, at chemical potentials midway between those of the film's equilibria with its two neighbouring solids. In rev-vdW-DF2's tests of this slab with Cl, CO and an adatom, a finer k-mesh than the energies' moved an energy of adsorption by up to 0.02 eV (2.5%), a wider cell (where the site was the same) by 0.009 eV (1.1%), and more held layers by 0.01 eV (1.2%), where the percentages are of those energies' mean size.", "method": "Plane-wave PAW DFT in our DFT code. rev-vdW-DF2 made the structures and vibrations, from starts that learned potentials proposed, and r²SCAN+rVV10, optB88-vdW and RPBE are single points on those structures. optB88-vdW is close kin to rev-vdW-DF2, so their agreement shows little. RPBE has no dispersion, so it binds large fragments too weakly, to the slab and to each other. A star marks what is adsorbed. Energies are electronic, with no zero-point energy unless they say so. PET-MAD ran with D3 dispersion. The slab is Ni36Si72, with its lowest 54 atoms held, in a cell of 1.15 nm² by 27.5 Å, with a dipole correction. Its k-mesh is 2×2 shifted for structures and 3×3 shifted for energies, which are extrapolated from a Gaussian smearing of 0.2 eV. Each energy had a search for lower electronic states. rev-vdW-DF2's also tested for a magnet, and the other methods have spin only where it found one. In a bond or a structure the slab's atoms are marked (s) and the layer's (l), and z is from the slab's highest atom under the layer alone. Atoms count as bonded within 1.22 times the sum of their covalent radii plus 0.1 Å, and hollows of different stacking aren't told apart. Wavenumbers are with the slab held still, so by the reduced mass the stretch of a bond to one of its atoms is too low, by up to about half where that atom is much the lighter. The layer is held still too, so the stretch of a heavy atom's bond to one of its light atoms can be several times too low. The layer's copies are spectators, and whatever the equation names is added to them. Every structure has that same count, which stay whole on the slab but are arranged anew, and its energy is taken against the layer alone, as its own search arranged it, which needn't be the lowest way. What is added can squeeze the spectators into the rest of a small cell, which can cost more than on a wide face at this coverage. Only a metal atom that is added, bare or in a complex, may bond to spectators, and not if one of its ligands is their like. Any other bond to one counts as another species, and so as another step. Whether such a layer would form, or last at a process's temperature, isn't tested here. Each reactant and product is at its lowest found, in a cell of its own with the whole layer. But NiCl2* was sought by landing the free molecule, so a lower form may lie behind a barrier. A path may pass through such a form, and the values still count from the given one.", "the_layer_alone_in_rev-vdW-DF2": {"copies_by_their_bonds": {"H to 1 Si": 9}}, "search": "The learned potential PET-MAD began 18 scans and 40 guesses with the bonds half made, tried tops in 96 further arrangements of the spectators, and refined the lowest. DFT tried 2 of its lowest paths, and a lower one may exist. Moves between sites, of the spectators too, are taken to be faster than the step.", "known_errors": ["Against 15 barriers of small molecules on Ru, Rh, Ir and NiAl, derived from measurements (three are those of functionals that match molecular beams, one of them RPBE), the mean absolute error was 0.41 eV (46% of the mean size) in rev-vdW-DF2, 0.50 (55%) in r²SCAN+rVV10, 0.35 (39%) in optB88-vdW and 0.16 (18%) in RPBE. On average rev-vdW-DF2 put the 7 from the gas 0.56 eV (77%) too low, the 5 splittings on the surface 0.29 eV (31%) too low and the 3 recombinations 0.28 eV (22%) too high. In rev-vdW-DF2, 29 differences between them of over 0.2 eV (0.87 on average) were 58% off, and 86% had the right sign. So rev-vdW-DF2 missed our pass mark (0.2 eV and 25%, with differences under 50% off and 85% right in sign). RPBE met it. Trends between faces are barely tested. No measured case had a halogen, a precursor or a large ligand, or was on Mo or a silicide.", "In all 26 whole reactions that were checked against tabulated enthalpies (of metal halides, carbonyls and RuO₄), all four methods put the way from the gaseous precursor to the film too far uphill, by a mean 1.6 to 1.9 eV a molecule (47% to 57% of the mean size). Their spread doesn't show this error, and how it's shared among the steps is unknown.", "That check is of clean faces. Among spectators only two values were checked, water's binding among O on Ru and CO's barrier to burning among O on Rh (with 0.44 of a layer, against the measured 0.5), and the mean absolute error was 0.18 eV (20% of the mean size) in rev-vdW-DF2, 0.33 (37%) in r²SCAN+rVV10, 0.18 (21%) in optB88-vdW and 0.27 (30%) in RPBE. These are too few for a pass.", "A lower arrangement may exist. A fragment that is no step's reactant has seldom had such a start.", "Of 161 random states and tops on covered faces, a search twice as long from another seed found one lower by over 0.1 eV for 29 (18%), by 1.12 eV at most, and only a higher one for 25. It found one for 1 of the 2 that had none.", "In 14 random cases with no spin in the narrower cells, VASP's r²SCAN+rVV10 gave the saddles' heights over their two ends within 0.008 eV of this program's on average (1.0% of their mean size), and 0.04 eV at worst."], "outcome": "The top is a saddle that was converged on DFT's forces, with a negative curvature along its mode. DFT relaxations from its two sides gave the structures before and after it. Those could stop at 0.05 eV/Å, so either may be a shelf and no true minimum.", "top_above_the_reactants_eV": {"covered": {"rev-vdW-DF2": 1.05, "r²SCAN+rVV10": 1.02, "optB88-vdW": 1.16, "RPBE": 1.04, "range": "0.14 eV, 13% of their mean size (0.14 eV without RPBE)"}, "clean": {"r²SCAN+rVV10": 1.79, "optB88-vdW": 1.64, "RPBE": 1.54}}, "top_above_the_products_eV": {"covered": {"rev-vdW-DF2": 0.8, "r²SCAN+rVV10": 0.85, "optB88-vdW": 0.96, "RPBE": 0.98, "range": "0.18 eV, 20% of their mean size (0.16 eV without RPBE)"}, "clean": {"r²SCAN+rVV10": 1.29, "optB88-vdW": 1.01, "RPBE": 1.27}}, "reaction_energy_eV": {"covered": {"rev-vdW-DF2": 0.24, "r²SCAN+rVV10": 0.18, "optB88-vdW": 0.2, "RPBE": 0.07, "range": "0.17 eV, 99% of their mean size (0.06 eV without RPBE)", "signs": "agree"}, "clean": {"rev-vdW-DF2": 0.49, "r²SCAN+rVV10": 0.5, "optB88-vdW": 0.62, "RPBE": 0.27}}, "rise_of_the_top_from_the_clean_face_eV": {"r²SCAN+rVV10": 0.57, "optB88-vdW": 0.69, "RPBE": 0.64, "signs": "agree"}, "rates": {"about": "By transition-state theory, at kT/h over the highest in free energy of the top and the two sides, with no tunnelling, diffusion or count of equivalent paths. Where two fragments meet, a constant is per site, and is to be multiplied by both coverages. The adsorbate's atoms vibrate harmonically on a rigid slab, with imaginary modes and those under 50 cm⁻¹ raised to that, which understates the entropy of what is loosely bound. They leave out the layer's own vibrations and the entropy of its arrangements.", "°C": [200, 300, 400], "forward": {"rev-vdW-DF2_zero_point_change_to_the_top_eV": -0.08, "rev-vdW-DF2_prefactor_over_the_top_at_300_°C_per_s": "1.1e+13", "log10_rate_constant_per_s": {"rev-vdW-DF2": [2.6, 4.5, 5.8], "r²SCAN+rVV10": [2.9, 4.7, 6.0], "optB88-vdW": [1.4, 3.5, 5.0], "RPBE": [2.7, 4.5, 5.8], "range": [1.5, 1.2, 1.0], "range_without_RPBE": [1.5, 1.2, 1.0]}}, "backward": {"rev-vdW-DF2_zero_point_change_to_the_top_eV": -0.08, "rev-vdW-DF2_prefactor_over_the_top_at_300_°C_per_s": "3.2e+11", "log10_rate_constant_per_s": {"rev-vdW-DF2": [3.8, 5.2, 6.1], "r²SCAN+rVV10": [3.4, 4.8, 5.8], "optB88-vdW": [2.2, 3.8, 4.9], "RPBE": [2.0, 3.7, 4.8], "range": [1.8, 1.5, 1.3], "range_without_RPBE": [1.6, 1.4, 1.2]}}}, "in_rev-vdW-DF2": {"apart": {"NiCl2*": "Ni to 1 Ni and 3 Si; Cl to 1 Si (×2); Ni to a spectator's H", "H*": "H to 1 Ni and 1 Si", "NiCl*": "Ni to 3 Ni and 4 Si", "HCl*": "it lies clear of the slab"}, "along_the_path": {"before": {"eV_against_the_top_on_the_structures_mesh": -0.46, "parting_Ni1–Cl3_Å": 2.15, "forming_Cl3–H4_Å": 3.2, "bonded": "Ni to 1 Ni and 2 Si; Cl to 1 Si; H to 1 Si; Ni to a spectator's H"}, "top": {"eV_against_the_top_on_the_structures_mesh": 0.0, "parting_Ni1–Cl3_Å": 2.35, "forming_Cl3–H4_Å": 1.61, "bonded": "Ni to 1 Ni and 2 Si; Cl to 1 Si; Ni to a spectator's H"}, "after": {"eV_against_the_top_on_the_structures_mesh": -0.54, "parting_Ni1–Cl3_Å": 4.08, "forming_Cl3–H4_Å": 1.31, "bonded": "Ni to 3 Ni and 4 Si; Cl to 1 Si; Ni to a spectator's H"}}, "at_the_top": {"bonds_to_the_slab_Å": {"Ni1–Si(s)": [2.34, 2.4], "Ni1–Ni(s)": [2.5], "Cl2–Si(s)": [2.23]}, "own_bonds_Å": {"Ni1–Cl2": 2.36, "Ni1–Cl3": 2.35, "Ni1–H4": 1.73, "Cl3–H4": 1.61}, "bader_charge_e": -0.74, "bader_charges_e": {"Ni1": 0.25, "Cl2": -0.64, "Cl3": -0.41, "H4": 0.07}, "work_function_eV": {"the_layer_alone": 4.84, "with_it": 5.27}, "wavenumbers_cm-1": "593i 58 65 90 125 143 162 232 256 288 594 1015", "to_the_nearest_spectators_Å": ["Ni1–H(l) 1.54", "Cl2–H(l) 2.85", "Ni1–H(l) 3.63"], "structure_Å": "Ni1 0.00 0.00 1.48; Cl2 -0.06 -2.25 2.19; Cl3 1.09 0.83 3.40; H4 1.63 0.35 1.95; Ni(s) 0.01 1.18 -0.71; Si(s) -1.92 -0.06 0.14; Si(s) 1.94 -0.04 0.08; Si(s) 0.01 -3.12 0.14; H(l) -0.16 1.43 0.95; H(l) 0.01 -4.70 0.74; H(l) 0.03 3.63 1.47"}}, "doubts": ["Some of these results are doubtful; see the notes after them."], "notes_on_the_results": {"doubts": ["On PET-MAD 7 of 56 starts of NiCl2* broke up, so it may split where it reaches the slab, as most of those starts put it in a ready hole in the layer. Its state is only the lowest that stayed whole.", "On PET-MAD 18 of 48 starts of NiCl2* on the clean face broke up, so it may split as it lands. Its state is only the lowest that stayed whole.", "In rev-vdW-DF2 3 of 5 starts of NiCl* didn't stay as they were. The lowest of those became Ni* + Cl*, 0.24 eV below the given state, which may be short-lived."]}, "run_times": ["a search for a fragment's layers with the learned potential PET-MAD (135 atoms): 2,853 s on 16 vCPUs (AMD EPYC).", "anneals by molecular dynamics, and relaxations with a learned potential, and not DFT (117 atoms): 87 s on one shared H100.", "relaxations with a learned potential, and not DFT (117 atoms): 1 s on one shared H100.", "rev-vdW-DF2 relaxation of a slab in our DFT code, 5 runs (117 atoms): 74 to 113 s each on 16 vCPUs (AMD EPYC, Intel Xeon).", "rev-vdW-DF2 single point on a slab in our DFT code, with a search for lower electronic states, 4 runs (117 to 121 atoms): 33 to 663 s each on 16 vCPUs (AMD EPYC, Intel Xeon).", "a search for a fragment's poses with the learned potential PET-MAD (111 atoms): 668 s on 16 vCPUs (AMD EPYC).", "a search for a step's saddles with the learned potential PET-MAD, 2 runs (112 to 121 atoms): 4,053 to 5,456 s each on 16 vCPUs (AMD EPYC, Intel Xeon).", "a search for a fragment's poses among spectators with the learned potential PET-MAD (120 atoms): 1,266 s on 16 vCPUs (Intel Xeon).", "rev-vdW-DF2 search for a saddle and its ends in our DFT code, with the learned potential PET-MAD choosing the steps (121 atoms): 1,757 s on 16 vCPUs (Intel Xeon).", "r²SCAN+rVV10 single point on a slab in our DFT code, with a search for lower electronic states, 2 runs (117 to 121 atoms): 245 to 357 s each on 16 vCPUs (Intel Xeon).", "optB88-vdW single point on a slab in our DFT code, with a search for lower electronic states, 2 runs (117 to 121 atoms): 133 to 199 s each on 16 vCPUs (Intel Xeon).", "RPBE single point on a slab in our DFT code, with a search for lower electronic states, 2 runs (117 to 121 atoms): 34 to 122 s each on 16 vCPUs (AMD EPYC, Intel Xeon).", "rev-vdW-DF2 force constants of an adsorbate by finite differences in our DFT code (121 atoms): 504 s on 16 vCPUs (Intel Xeon)."]}